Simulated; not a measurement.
{"formula": "C16H8F4N2S2", "space_group": "P2_1/c", "property": "point defect", "of": {"defect": "N vacancy"}, "method": {"name": "r²SCAN+rVV10 supercell at one k-point, searched from several starting structures in PBEsol, corrected for its size, and set against HSE06's band edges", "program": "VASP 6.6.1, with our DFT code for the band edges and the permittivity, our DFT code for the search for higher spins, and pydefect 0.10.1 for the correction", "known_error": "Seven anion vacancies' levels were 0.6 eV from measured ones on average; formation energies were 0.5 eV off for Schottky and Frenkel pairs, nearly all in halides, and a like calculation of neutral oxygen vacancies was 0.8 eV off."}, "notes": ["Charges from +3 to −1 were calculated, in a supercell of 128 atoms whose images lie 9.3 Å apart. There, at one mean-value k-point, away from Γ, VASP relaxed 14 defect structures with PBEsol, and then, with r²SCAN+rVV10, the best at each charge that the defect held. A relaxation stops, often at its first step in the second functional, once it is predicted to gain under 4 meV more in the first or 8 meV in the second, and that gain is counted. One that runs out of steps may have up to 50 meV left. The size correction (after Kumagai and Oba) uses a static permittivity of 3.2 to 3.7 by axis.", "The remaining notes are on the crystal's structure and ground state.", "In a crystal of molecules, the gap in r²SCAN+rVV10 was typically 35 to 45% narrower than by G₀W₀ in our tests."], "caution": "Some of these results are doubtful; see the notes after them.", "structure": {"cell": {"a": 5.6, "b": 7.469, "c": 16.938, "beta": 92.32}, "sites": [["C", "4e", 0.0177, 0.0283, 0.3448], ["C", "4e", 0.0308, 0.0474, 0.7287], ["C", "4e", 0.1619, 0.6306, 0.1224], ["C", "4e", 0.2504, 0.0145, 0.7674], ["C", "4e", 0.3259, 0.6333, 0.5126], ["C", "4e", 0.3352, 0.0234, 0.057], ["C", "4e", 0.4118, 0.5953, 0.2305], ["C", "4e", 0.495, 0.6538, 0.4552], ["H", "4e", 0.1026, 0.6293, 0.7442], ["H", "4e", 0.1883, 0.01, 0.3761], ["H", "4e", 0.2959, 0.0734, 0.8245], ["H", "4e", 0.4173, 0.1289, 0.2407], ["N", "4e", 0.3707, 0.6665, 0.1586], ["S", "4e", 0.1014, 0.7069, 0.0242], ["F", "4e", 0.1747, 0.0522, 0.1117], ["F", "4e", 0.5, 0.6978, 0.9114]], "relaxed_in": "r²SCAN+rVV10", "starting_structure": "a measured one from the Crystallography Open Database"}, "values": {"host_band_gap_eV": 3.81, "stable_charges": null, "transition_levels": [{"charges": "+1/0", "above_valence_band_eV": null, "below_conduction_band_eV": null}, {"charges": "0/-1", "above_valence_band_eV": 2.73, "below_conduction_band_eV": 1.07}], "formation_energy_with_fermi_level_at_valence_band_top_eV": {"+1": null, "0": 1.67, "-1": 4.41}, "formation_energy_with_fermi_level_in_mid_gap_eV": 1.67, "growth_for_these_energies": {"chemical_potentials_from_elements_at_0_K_eV": {"N": 0.0}, "in_equilibrium_with": ["the phases into which the crystal would decompose, in its place"]}, "unpaired_electrons": {"+1": null, "0": 1, "-1": 0}, "capture_of_a_carrier": {"charge_before": -1, "captures": "hole", "zero_phonon_line_eV": 2.73, "relaxation_energy_eV": 0.42, "mean_phonon_energy_meV": 94, "huang_rhys_factor": null, "classical_barrier_to_nonradiative_capture_eV": null, "emission_peak_if_radiative_eV": 2.31, "emission_width_at_300_K_eV": 0.48}}, "ground_state": {"method": "r²SCAN+rVV10", "program": "our DFT code", "energy_above_hull_meV_per_atom": 362, "magnetic_order": "none"}, "notes_on_the_results": {"notes": ["Aligned by the mean electrostatic potential, HSE06's valence-band top lies 0.39 eV below r²SCAN+rVV10's, and its conduction-band bottom 0.34 eV above r²SCAN+rVV10's, whose gap is 3.07 eV with the supercell's settings. Unless it is said below, a deep level stays put while those edges move, so its depth changes by that edge's shift.", "At a charge of +1, one H atom nearby moves 1.8 Å, into the empty site, and then has 1 C at 1.08 Å, while one other H atom moves 1.2 Å towards the site, and two C have formed a bond of 1.46 Å. At a charge of 0, with one unpaired electron and 70% of the atoms' spin on three C, one H atom nearby moves 1.9 Å, into the empty site, and then has 1 C at 1.08 Å, while one other H atom moves 1.4 Å towards the site, and two C have formed a bond of 1.43 Å. At a charge of −1, one H atom nearby moves 1.4 Å towards the site, and then has 1 C at 1.08 Å, while one other H atom moves 0.7 Å towards the site, and two C have formed a bond of 1.42 Å.", "By these energies the crystal can't form from F₂, H₂ and N₂ at 1000 K and 1 bar (−1.09 eV for F, −0.71 eV for H and −1.03 eV for N), so, of the growths that its competing phases allow, the one that needs the least of those gases is taken, whether or not it is the best. These energies put the crystal 361 meV per atom above its competing phases of other formulas, so it is taken as level with them, which narrows the chemical potentials' range or fixes them.", "Where a closed shell's last filled and first empty orbitals lay close in energy and were at least partly localised, our DFT code relaxed it in r²SCAN+rVV10 both without spin and as a triplet. For the charge of +1, where they lay 0.04 eV apart, the triplet lies 0.42 eV higher than the closed shell once the spread carriers have moved with the band edges (0.03 eV higher before). So the spin at +1 is unsure in r²SCAN+rVV10. No state with opposed spins and no net moment was sought.", "At a charge of −1 the defect can capture a hole from the valence-band top, which frees 2.73 eV. The atoms then move, by 5.6 amu^½ Å in mass-weighted distance, and give 0.42 eV to phonons, so the emission peaks at 2.31 eV. Of that relaxation, 0.05 eV is the correction for the cell's size, mostly for the ions' polarisation beyond it. The motion and its forces are only those within the cell. By the forces that set off that motion, the phonons' mean energy is 94 meV. That makes the band 0.47 eV wide at half its height in the cold, and 0.48 eV at 300 K. The classical barrier to capture and the Huang–Rhys factor are too sensitive to the small forces that were left on the initial structure to be given. Any error in HSE06's gap passes into these energies. Stiff modes rule the phonons' mean energy, and far softer ones the atoms' motion, so a Huang–Rhys factor made from that energy couldn't be trusted. In our tests in GaN, this method's emission peaks were 0.15 to 0.9 eV too low.", "This method gives each carrier all of its band edge's move from r²SCAN to HSE06, or none of it, though a carrier may really take a part. Carriers that several atoms near the defect share are given none, which may leave the calculated state too low at a charge of +1. So the energy at a charge of +1 turns on that, and isn't settled. That leaves the list of stable charges and the level (+1/0) unsettled.", "These numbers aren't settled, and are only for information. The charges that came out stable are +1, 0 and −1. With the Fermi level at the valence-band top, the formation energy came out at 1.57 eV at a charge of +1. Counted from the valence-band top, the runs put the level (+1/0) at 0.10 eV.", "No growth is in equilibrium with so unstable a crystal. Its own atoms' chemical potentials are on average 0.36 eV higher than those that are used, and one element's may be many times that, which would shift the formation energies, but not the levels.", "Only the nearest neighbours are listed, so longer bonds may be left out. HSE06 often makes so wide a gap too narrow, by a few tenths of an eV or, in the widest, by over 2 eV, so levels may lie further from one edge or both than is given, and one just inside the true gap may be missed. The edges' error also passes into the formation energies of charged states, and of those with a shallow or localised carrier.", "The remaining notes are on the crystal's structure and ground state.", "Its volume ends 7% smaller than in the measured structure from which it began. The calculation leaves out thermal and zero-point expansion."]}, "run_times": {"this_property": ["Our DFT code, r²SCAN single point, 2 runs (64 atoms): 9 s (12 k-points) and 23 s (70 k-points) on 16 vCPUs (Intel Xeon).", "Our DFT code, r²SCAN single point with band energies, 4 runs (64 atoms): from 18 s (30 k-points, bands at 4 k-points) to 41 s (12 k-points, bands at 57 k-points) on 16 vCPUs (Intel Xeon), summing to 1.8 min.", "Our DFT code, HSE06 single point with band energies (64 atoms, 8 k-points, bands at 2 k-points): 2.0 min on 32 vCPUs (Intel Xeon).", "Our DFT code, r²SCAN DFPT Γ-point phonons, permittivity and Born charges with their ground state (64 atoms, 12 k-points, further k-points of its own for the field's response): 4.2 min on 16 vCPUs (Intel Xeon).", "pydefect, finite-size charge corrections, 17 runs: 2 to 6 s each on 4 vCPUs, summing to 66 s.", "Our DFT code, r²SCAN+rVV10 relaxation of a supercell's atoms, to compare its spins, 2 runs (127 atoms, 1 k-point): 2.7 min (5 steps) and 7.1 min (spin-polarised, 6 steps) on 4 vCPUs (Intel Xeon).", "Its runs, timed or not, include those on the perfect crystal, and any on an element, but not those behind its hull of competing phases."]}}